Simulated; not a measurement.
{"formula": "Sr2V2O7", "space_group": "C2/m", "property": "point defect", "of": {"defect": "V vacancy"}, "method": {"name": "HSE06 supercell at one k-point, with the atoms held where r²SCAN left them after a search in PBEsol, and corrected for its size", "program": "VASP 6.6.1, with our DFT code for the band gap and the permittivities, and pydefect 0.10.1 for the correction"}, "notes": ["Charges from +3 to −5 were calculated, in a supercell of 55 atoms whose images lie 9.7 Å apart. There, at one mean-value k-point, away from Γ, VASP relaxed 63 defect structures with PBEsol, and then, with r²SCAN, the best at each charge that the defect held. A relaxation stops, often at its first step in the second functional, once it is predicted to gain under 4 meV more in the first or 8 meV in the second, and that gain is counted. One that runs out of steps may have up to 50 meV left. The size correction (after Kumagai and Oba) uses a static permittivity of 7.9 to 9.2 by axis.", "Each charge's spin was chosen at a k-point that splits degenerate levels, and in PBEsol unless another came close there, so a higher one may be the true one. Only the nearest neighbours are listed, so longer bonds may be left out.", "The remaining notes are on the crystal's structure and ground state.", "In our tests on thirteen oxides of pentavalent V, the gap in r²SCAN was from 13% narrower than the measured one to 30% wider, and more often wider."], "caution": "Some of these results are doubtful; see the notes after them.", "values": {"host_band_gap_eV": 4.89, "stable_charges": null, "transition_levels": [{"charges": "+2/0", "above_valence_band_eV": null, "below_conduction_band_eV": null}, {"charges": "0/-1", "above_valence_band_eV": 2.82, "below_conduction_band_eV": 2.08}, {"charges": "-1/-2", "above_valence_band_eV": 3.01, "below_conduction_band_eV": 1.89}, {"charges": "-2/-3", "above_valence_band_eV": 4.23, "below_conduction_band_eV": 0.67}, {"charges": "-3/-5", "above_valence_band_eV": 4.6, "below_conduction_band_eV": 0.29}]}, "structure": {"cell": {"a": 7.604, "b": 9.711, "c": 4.994, "beta": 101.29}, "sites": [["Sr", "4g", 0, 0.3012, 0], ["V", "4i", 0.2186, 0, 0.4168], ["O", "2c", 0, 0, 0.5], ["O", "4i", 0.3717, 0, 0.7096], ["O", "8j", 0.2408, 0.143, 0.2331]], "relaxed_in": "r²SCAN", "starting_structure": "a calculated one from the Alexandria database"}, "ground_state": {"method": "r²SCAN", "program": "our DFT code", "energy_above_hull_meV_per_atom": 26, "magnetic_order": "none"}, "notes_on_the_results": {"notes": ["VASP then ran HSE06 on eight of the defect's structures and on the perfect cell, with the atoms held. Those are the states that were stable in r²SCAN or might become so, and the hybrid hasn't tested any other charge. The valence-band top is the perfect cell's highest level, moved by r²SCAN's step from its k-point to the true top, and the gap of 4.9 eV is HSE06's by our DFT code.", "The study in r²SCAN has these doubts. At a charge of +2, but for the move of the valence-band top to HSE06's, holes are bound hardly more deeply than in the perfect crystal, if at all, and may lie on the host. So that charge isn't counted. The closed shell at a charge of +1 came out unstable beside a stable open one, from whose structure it wasn't started. So a lower form or spin of it may have been missed, and its energy and levels aren't settled. Whether a charge more positive than +1 is stable isn't known, since that turns on an energy that this method can't give. The hybrid ran only on its structures, so a level beside a charge of +2 and +1 isn't settled here either.", "As the Fermi level rises through the gap, the defect's charge seems to go from +2 to 0, then −1, then −2, then −3, then −5. (+2/0) isn't settled, and came out 1.38 eV above the valence-band top and 3.52 eV below the conduction-band bottom. It takes more than one electron at once, but there the charge +1 lies 0.03 eV higher, so near that a negative U isn't shown. (0/−1) lies 2.82 eV above the valence-band top and 2.08 eV below the conduction-band bottom. (−1/−2) lies 3.01 eV above the valence-band top and 1.89 eV below the conduction-band bottom. (−2/−3) lies 4.23 eV above the valence-band top and 0.67 eV below the conduction-band bottom. (−3/−5) lies 4.60 eV above the valence-band top and 0.29 eV below the conduction-band bottom. It takes more than one electron at once (negative U), and there the charge −4 lies 0.18 eV higher.", "Counting from the valence-band top, the study from r²SCAN's energies, in the same gap, has (+2/0) at 1.34 eV; (0/−1) at 2.75 eV; (−1/−2) at 2.89 eV; (−2/−3) at 3.99 eV; (−3/−5) at 4.41 eV. Not all of that study's levels are settled.", "At a charge of −5, one O atom nearby moves 1.9 Å away from the site, and then has 1 V at 1.82 Å and 2 Sr at 2.47 to 2.53 Å. At a charge of −3, one O atom nearby moves 1.6 Å away from the site, and then has 1 V at 1.75 Å and 1 Sr at 2.51 Å, while one other O atom moves 1.6 Å, and two O have formed a bond of 1.49 Å. At a charge of −2, with one unpaired electron and 99% of the atoms' spin on two O, one O atom nearby moves 1.1 Å, and then has 1 O at 1.36 Å, while 3 other O atoms move 0.6 to 1.1 Å. At a charge of −1, with two unpaired electrons and 95% of the atoms' spin on two O, one O atom nearby moves 1.5 Å, into the empty site, and then has 1 O at 1.23 Å, while one other O atom moves 0.9 Å. At a charge of 0, with one unpaired electron and 97% of the atoms' spin on three O, one O atom nearby moves 1.9 Å, into the empty site, and then has 2 O at 1.35 Å.", "At a charge of −2, HSE06 leaves a force of 1.5 eV/Å, net of any in the perfect cell, on an atom, so that state might gain up to some tenths of an eV by relaxing.", "At a charge of +3, +1, −1 and −3 at least one starting structure didn't settle, or rearranged the whole cell, and is left out. At a charge of −3 or above, the vacancy's holes can bond the anions around it in many ways. So further starting structures brought those anions together, or moved one towards the empty site. The most promising new structures, if any, were also relaxed in r²SCAN, and count where it finds them clearly lower. A still lower one isn't ruled out. That near the conduction-band bottom, and at so high a charge, (−3/−5) may not lie in the gap at all, given the error of the correction for the cell's size. At a charge of −5 the correction for the cell's size is 4.8 eV. It takes the charge as a point, and hasn't been tested here at so high a charge, so what rests on that state is less sure than usual.", "The charge −1 is stable by only 0.09 eV, which is within this method's error, so it may not be stable at all. In the study in r²SCAN, the last electron at a charge of −5 is bound hardly more deeply, if at all, than one that traps itself in the perfect crystal, which gains 0.61 eV with its self-interaction avoided. So it may belong or pass to the host, and that charge may not be stable. In such a compound of V, HSE06's gap may be too wide as well as too narrow, and the levels' depths err with it.", "The remaining notes are on the crystal's structure and ground state.", "The crystal lies 26 meV per atom above another structure of this formula, in space group P4_1."], "on_the_method": {"known_error": "This sort of defect wasn't checked systematically, but donors' levels deeper than 0.1 eV were 0.3 eV from measured ones on average, and anion vacancies' 0.5 eV."}}, "run_times": {"this_property": ["Our DFT code, r²SCAN single point (11 atoms, 48 k-points): 9 s on 4 vCPUs (AMD EPYC).", "Our DFT code, HSE06 single point with band energies (11 atoms, 36 k-points, bands at 4 k-points): 41 s on 16 vCPUs (AMD EPYC).", "Our DFT code, r²SCAN single point with band energies (11 atoms, 135 k-points, bands at 4 k-points): 10 s on 4 vCPUs (AMD EPYC).", "Our DFT code, r²SCAN DFPT Γ-point phonons, permittivity and Born charges with their ground state (11 atoms, 48 k-points, further k-points of its own for the field's response): 23 s on 16 vCPUs (AMD EPYC).", "pydefect, finite-size charge corrections, 79 runs: 2 to 4 s each on 4 vCPUs, summing to 2.9 min.", "Its runs, timed or not, include those on the perfect crystal, and the semilocal search for the defect's structures."]}}